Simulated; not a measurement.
{"formula": "Ba2Nb2O7", "space_group": "Cmc2_1", "property": "point defect", "of": {"defect": "O vacancy", "site": ["O", "4a", 0, 0.2968, 0.2116]}, "method": {"name": "HSE06 supercell at one k-point, with the atoms held where r²SCAN left them after a search in PBEsol, and corrected for its size", "program": "VASP 6.6.1, with our DFT code for the band gap and the permittivities, and pydefect 0.10.1 for the correction", "known_error": "Seven anion vacancies' levels were 0.5 eV from measured ones on average."}, "notes": ["In such a compound of Nb, HSE06's gap may be too wide as well as too narrow, and the levels' depths err with it.", "The remaining notes are on the crystal's structure and ground state.", "In a wide-gap oxide of Ti, V, Nb, Ta, Mo or W, the gap in r²SCAN is typically 0 to 15% below the measured edge of absorption, by our tests."], "caution": "Some of these results are doubtful; see the notes after them.", "structure": {"cell": {"a": 4.018, "b": 27.277, "c": 6.019}, "sites": [["Ba", "4a", 0, 0.0514, 0], ["Ba", "4a", 0, 0.2008, 0.4276], ["Nb", "4a", 0, 0.3364, 0.451], ["Nb", "4a", 0, 0.4389, 0.9934], ["O", "4a", 0, 0.0531, 0.5242], ["O", "4a", 0, 0.1527, 0.9833], ["O", "4a", 0, 0.2873, 0.6632], ["O", "4a", 0, 0.2968, 0.2116], ["O", "4a", 0, 0.3906, 0.7828], ["O", "4a", 0, 0.403, 0.2788], ["O", "4a", 0, 0.4941, 0.7899]], "relaxed_in": "r²SCAN", "starting_structure": "a guess, made by putting other elements into another crystal's structure, and relaxing or resizing it with learned potentials"}, "values": {"host_band_gap_eV": 4.26, "stable_charges": [2, 1, 0], "further_charges_may_be_stable": true, "transition_levels": [{"charges": "+2/+1", "above_valence_band_eV": 3.55, "below_conduction_band_eV": 0.71}, {"charges": "+1/0", "above_valence_band_eV": null, "below_conduction_band_eV": null}]}, "ground_state": {"method": "r²SCAN", "program": "our DFT code", "energy_above_hull_meV_per_atom": 10, "magnetic_order": "none"}, "notes_on_the_results": {"notes": ["Charges from +2 to 0 were calculated, in a supercell of 88 atoms whose images lie 10.0 Å apart. There, at one mean-value k-point, away from Γ, VASP relaxed seven defect structures with PBEsol, and then, with r²SCAN, the best at each charge that the defect held. A relaxation stops, often at its first step in the second functional, once it is predicted to gain under 4 meV more in the first or 8 meV in the second, and that gain is counted. One that runs out of steps may have up to 50 meV left. The size correction (after Kumagai and Oba) uses a static permittivity of 25 to 195 by axis. Of three sites it is on the one that is lowest at a charge of +2, by 0.05 and 0.98 eV in PBEsol. Its other charges were started only there, and on another site its levels may differ. Of the seven sites that O has, only three were calculated.", "VASP then ran HSE06 on four of the defect's structures and on the perfect cell, with the atoms held. Those are the states that were stable in r²SCAN or might become so, and the hybrid hasn't tested any other charge. The valence-band top is the perfect cell's highest level, moved by r²SCAN's step from its k-point to the true top, and the gap of 4.3 eV is HSE06's by our DFT code.", "As the Fermi level rises through the gap, the defect's charge seems to go from +2 to +1, then 0. (+2/+1) lies 3.55 eV above the valence-band top and 0.71 eV below the conduction-band bottom. (+1/0) isn't settled: at a charge of 0, a further electron may well be held like the one before it, but this method can't show by how much. It isn't known whether the defect can turn negative.", "Counting from the valence-band top, the study from r²SCAN's energies, in the same gap, has (+2/+1) at 3.53 eV; (+1/0) not settled. That study's energy at a charge of +1 isn't plain r²SCAN's, whose self-interaction tends to spread a carrier. The trapped electron's energy is taken from its orbital, as calculated in the same structure without that carrier.", "At a charge of +2, its nearest Nb (at first 1.80 Å away) moves about 0.5 Å outwards. At a charge of +1, with one unpaired electron and 62% of the atoms' spin on one Nb, its nearest Nb (at first 1.80 Å away) moves about 0.45 Å outwards.", "At a charge of +1, HSE06 leaves a force of 1.1 eV/Å, net of any in the perfect cell, on an atom, so that state might gain up to some tenths of an eV by relaxing. With self-interaction taken out, the study in r²SCAN traps an electron 0.73 eV from the conduction-band bottom, at a charge of +1. Methods can differ by half an eV or more on such a carrier, even on one structure.", "These further numbers aren't settled. By HSE06's own states, at +2, +1 and 0, (+1/0) lies 0.05 eV inside the conduction band.", "The study in r²SCAN has these doubts, which the hybrid hasn't tested. A separate search, for the crystal's doping limits, found this defect lower, with a formation energy at the valence-band top of −6.59 eV at a charge of +3, though perhaps on another site. So a stable charge or a level may be missing or wrong here."]}, "run_times": {"this_property": ["Our DFT code, r²SCAN single point (22 atoms, 40 k-points): 19 s on 4 vCPUs (AMD EPYC).", "Our DFT code, HSE06 single point (22 atoms, 36 k-points): 82 s on 16 vCPUs (AMD EPYC).", "Our DFT code, r²SCAN single point with band energies (22 atoms, 100 k-points, bands at 4 k-points): 35 s on 4 vCPUs (AMD EPYC).", "Our DFT code, r²SCAN DFPT Γ-point phonons, permittivity and Born charges with their ground state (22 atoms, 40 k-points, further k-points of its own for the field's response): 1.8 min on 16 vCPUs (AMD EPYC).", "Our DFT code, r²SCAN DFPT Γ-point phonons with their ground state (22 atoms, 120 k-points): 3.3 min on 16 vCPUs (AMD EPYC).", "pydefect, finite-size charge corrections, 14 runs: 2 to 13 s each on 4 vCPUs, summing to 55 s.", "Its runs, timed or not, include those on the perfect crystal, and the semilocal search for the defect's structures."]}}